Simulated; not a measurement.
{"film": "amorphous SrTiO₃", "guest": "Co", "charge": "+2", "method": "Plane-wave PAW DFT in our DFT code, at Γ, in fixed periodic cells with one added atom of the guest. Many starts were proposed by a learned potential, and r²SCAN found every structure here, with a cutoff of 330 eV, coarse grids and a held total spin. Energies are single points at those structures, with a free spin and the program's search for lower electronic states, in r²SCAN, r²SCAN+rVV10 and PBEsol at 570 eV, and in HSE06 and DD-PBE0 at 510 eV. (The cutoffs are smooth, and the program's warnings quote their upper ends, 10% higher.) Another method may prefer another site, spin or path than r²SCAN's. DD-PBE0 is PBE0 with 1/ε∞ of exact exchange, here 0.26. A full shell with a wide gap was tested for a magnetic state only in r²SCAN. There is no spin–orbit coupling, and no thermal or zero-point term. A cell's highest filled and lowest empty Kohn–Sham levels are given where they lie at the guest, shifted for its images, which can put them outside the gap.", "cells": "The film is modelled by 6 periodic cells, with no surface, which were chosen from 8 for a low energy and a wide gap. First the learned potential PET-MAD-S 1.6 quenched them from the melt at a median rate of about 60 K/ps, with springs to keep hot anions from pairing. r²SCAN, in an earlier build of our DFT code, then aged each by keeping whichever of over 100 local disturbances lowered it, and r²SCAN+rVV10 relaxed it to zero stress. This record uses 2 of them.", "check_against_measurements": "This film and charge haven't been checked. In the method's main check, which it missed, singly charged ions' barriers in SiO₂ and As₂Se₃ were about a quarter too low. Six looser comparisons were from 56% too low to 31% too high, and four disputed or doubtful measurements were missed by factors of 2 to 9.", "known_errors": "Cells' barriers scatter by a median 21% of their mean. A missed chain leaves a barrier too high, and a missed site too low. Searched twice as hard from another seed, 11 barriers under 2.8 eV moved by a mean of 7% (37% at worst). Higher ones are usually too high: 11 moved by a mean of 12% (39% at worst), mostly downwards. The RPA, at r²SCAN's structures, differed from 113 full shells' barriers by a mean of 4%, and VASP's r²SCAN from 14 barriers by 1%. In cells four times as large, 9 barriers at charge +1 moved by a mean of 1.4%, and 3 other saddles weren't found again. Real films have rarer and deeper traps, and other defects, than a few small cells do.", "film_alone": {"atoms_in_a_cell": {"O": 63, "Sr": 21, "Ti": 21}, "density_g_per_cm3": 4.22, "r²SCAN_permittivity_at_Γ_as_a_median_of_three_cells": {"static": 15.32, "optical": 3.8}, "gap_at_Γ_eV": {"r²SCAN": 3.57, "r²SCAN+rVV10": 3.56, "PBEsol": 3.17, "HSE06": 4.8, "DD-PBE0": 5.67}}, "definitions": "A cell's barrier is the highest top on the lowest chain of hops found that takes the guest from its lowest site to a site at least 10 Å away, and counts from the lowest site. The search, in r²SCAN, pulled the guest from the low sites in many directions, ran elastic bands between some of them, converged the saddles that mattered, and relaxed to both sides of each. The other methods were run only at the first site and r²SCAN's one or two highest tops, so they can miss their own highest. It's that atom's own barrier, with no field and no other defect. The charge is the whole cell's, and the barrier has no correction for its images. The film's strain energy is that of its atoms as they stand, with the guest taken away, over the untouched film. Its lasting change compares the last site with the first, each emptied and relaxed. Two of the film's atoms count as bonded up to 0.33 Å over their covalent radii's sum, unless both are Si, Ge, B or P and they share two or more N, O or C neighbours. A bond is listed as broken or made only if their distance also changes by over 0.5 Å, and a metal's contacts with metals, Si or Ge aren't listed.", "this_charge's_mean_energy_over_the_stablest_at_mid-gap_eV": {"r²SCAN": 0.0, "HSE06": 0.0}, "mean_barrier_eV": {"r²SCAN": 2.08, "r²SCAN+rVV10": 2.08, "PBEsol": 1.92, "HSE06": 2.17, "DD-PBE0": 2.19}, "methods_spread_percent_of_r²SCAN's": 13, "methods_agree_on_the_cells'_order": true, "rates": {"about": "log₁₀ of the rate a second of such a move, from each method's mean barrier, with an assumed prefactor of 10¹³ a second, no field, and the film and the charge unchanged. An error of 0.2 eV is 1.5 powers of ten at 400 °C.", "100 °C": {"r²SCAN": -15.1, "r²SCAN+rVV10": -15.1, "PBEsol": -12.9, "HSE06": -16.3, "DD-PBE0": -16.6, "r²SCAN's_slowest_and_fastest_cells": [-16.5, -13.6]}, "400 °C": {"r²SCAN": -2.6, "r²SCAN+rVV10": -2.6, "PBEsol": -1.4, "HSE06": -3.2, "DD-PBE0": -3.4, "r²SCAN's_slowest_and_fastest_cells": [-3.4, -1.8]}}, "by_cell": {"cell 1": {"search": "8 paths that a learned potential proposed, 139 pulls and 8 bands met 125 sites and 29 converged saddles, in 8,235 force calls, of which the last 3,699 gained little or nothing.", "barrier_eV": {"r²SCAN": 2.18, "r²SCAN+rVV10": 2.19, "PBEsol": 2.08, "HSE06": 2.31, "DD-PBE0": 2.34}, "r²SCAN": {"lowest_site": {"film's_bonds_changed": {"broken": {"Sr–O": 1}, "made": {"Sr–O": 1}}, "neighbours_Å": "O 1.90, O 1.92, O 2.00, O 2.04", "guest's_Bader_charge_e": 1.22, "cell's_moment_μB": 3.0, "guest's_Hirshfeld_moment_μB": 2.52, "highest_filled_level": {"over_the_film's_valence_edge_eV": 0.93, "share_on_the_guest": 0.74}, "lowest_empty_level": {"over_the_film's_valence_edge_eV": 2.88, "share_on_the_guest": 0.64}, "film's_strain_energy_eV": 2.85, "atoms_within_3.6_Å_of_the_guest_xyz": "O 0.44 1.46 -1.13; O 1.15 -0.92 1.23; O -0.60 -1.38 -1.33; O -1.19 0.40 1.60; Ti 0.12 -0.52 2.74; Sr -1.86 2.25 0.25; Ti -2.09 -0.55 -2.09; Sr 1.05 -0.45 -2.97; O -3.07 0.47 -0.99; Sr 1.52 -2.88 -0.19; Ti 2.08 2.51 -0.69; O 1.69 2.80 1.00"}, "highest_top": {"distance_from_the_lowest_site_Å": 7.2, "film's_bonds_changed_since_then": {"broken": {"Sr–O": 10, "Ti–O": 3}, "made": {"Sr–O": 8, "Ti–O": 2}}, "neighbours_Å": "O 1.81, O 1.93, O 2.09, O 2.13, Ti 2.43", "guest's_Bader_charge_e": 1.18, "cell's_moment_μB": 3.0, "guest's_Hirshfeld_moment_μB": 2.48, "highest_filled_level": {"over_the_film's_valence_edge_eV": 0.33, "share_on_the_guest": 0.71}, "lowest_empty_level": {"over_the_film's_valence_edge_eV": 2.09, "share_on_the_guest": 0.72}, "film's_strain_energy_eV": 3.84, "atoms_within_3.6_Å_of_the_guest_xyz": "O -0.69 0.85 -1.44; O -0.47 -0.96 1.61; O 1.74 0.15 -1.14; O 1.20 0.98 1.47; Ti 1.53 -0.76 1.73; O 1.49 -2.12 0.24; Ti 0.97 1.92 -1.98; Ti 1.84 -1.68 -1.57; Sr -2.15 0.97 1.88; Sr -1.62 -0.79 -2.97; O -2.47 2.50 0.12; Ti -2.09 2.33 -1.62; O -1.85 -2.68 -1.37; O 0.82 -1.43 -3.17; Sr -0.54 -3.41 0.96"}, "hops": [{"top_eV": 1.77, "neighbours_at_the_top_Å": "O 1.85, O 1.88, O 1.95, Sr 2.84", "next_site_eV": 1.02, "neighbours_there_Å": "O 1.93, O 1.98, O 1.99, O 2.01", "guest_moves_Å": 3.4, "film's_largest_move_Å": 1.6, "lesser_sites_passed": 1}, {"top_eV": 2.0, "neighbours_at_the_top_Å": "O 1.85, O 1.92, O 1.96, O 2.48, Sr 2.86", "next_site_eV": 1.14, "neighbours_there_Å": "O 1.90, O 2.05, O 2.11, O 2.13, O 2.22, Sr 2.90", "guest_moves_Å": 3.8, "film's_largest_move_Å": 1.7, "lesser_sites_passed": 3}, {"top_eV": 2.08, "neighbours_at_the_top_Å": "O 1.92, O 1.95, O 1.98, O 2.50, Sr 2.87", "next_site_eV": 0.76, "neighbours_there_Å": "O 1.87, O 1.99, O 2.00, O 2.06, Sr 2.97", "guest_moves_Å": 3.8, "film's_largest_move_Å": 1.7, "lesser_sites_passed": 6}, {"top_eV": 1.34, "neighbours_at_the_top_Å": "O 1.91, O 2.10, O 2.11, O 2.12, O 2.43", "next_site_eV": 0.46, "neighbours_there_Å": "O 1.85, O 1.87, O 1.91", "guest_moves_Å": 3.6, "film's_largest_move_Å": 2.3, "lesser_sites_passed": 6}, {"top_eV": 2.18, "neighbours_at_the_top_Å": "O 1.81, O 1.93, O 2.09, O 2.13, Ti 2.43", "next_site_eV": 0.46, "neighbours_there_Å": "O 1.93, O 1.95, O 2.01, O 2.08", "guest_moves_Å": 4.7, "film's_largest_move_Å": 2.4, "lesser_sites_passed": 9}, {"top_eV": 1.5, "neighbours_at_the_top_Å": "O 1.87, O 2.02, O 2.07, O 2.32, O 2.34", "next_site_eV": 1.43, "neighbours_there_Å": "O 1.88, O 1.98, O 1.98, O 2.03", "guest_moves_Å": 1.1, "film's_largest_move_Å": 1.5}], "film's_bonds_changed_at_the_end": {"broken": {"Sr–O": 5}, "made": {"Sr–O": 4}}, "lasting_change_in_the_film_eV": 0.0}}, "cell 2": {"search": "277 pulls and 13 bands met 85 sites and 23 converged saddles, in 8,144 force calls, of which the last 3,901 gained little or nothing.", "barrier_eV": {"r²SCAN": 1.97, "r²SCAN+rVV10": 1.97, "PBEsol": 1.76, "HSE06": 2.03, "DD-PBE0": 2.04}, "r²SCAN": {"lowest_site": {"film's_bonds_changed": "none", "neighbours_Å": "O 1.95, O 1.99, O 2.02, O 2.09, O 2.16", "guest's_Bader_charge_e": 1.3, "cell's_moment_μB": 3.0, "guest's_Hirshfeld_moment_μB": 2.58, "highest_filled_level": {"over_the_film's_valence_edge_eV": 0.53, "share_on_the_guest": 0.74}, "lowest_empty_level": {"over_the_film's_valence_edge_eV": 2.44, "share_on_the_guest": 0.79}, "film's_strain_energy_eV": 2.2, "atoms_within_3.6_Å_of_the_guest_xyz": "O 0.33 -1.48 -1.23; O 1.42 -0.51 1.30; O -1.38 -1.09 0.99; O 0.51 1.20 -1.63; O -0.67 1.30 1.59; Ti -0.01 -0.80 2.53; Ti 0.93 -0.41 -2.60; Ti -2.43 0.47 1.63; Sr -0.54 3.16 0.00; O -3.02 1.32 0.05; Sr 3.48 -0.13 -0.17"}, "highest_top": {"distance_from_the_lowest_site_Å": 6.7, "film's_bonds_changed_since_then": {"broken": {"Sr–O": 3}, "made": {"Sr–O": 1}}, "neighbours_Å": "O 1.85, O 1.85, O 1.95, Sr 2.86", "guest's_Bader_charge_e": 1.21, "cell's_moment_μB": 3.0, "guest's_Hirshfeld_moment_μB": 2.53, "highest_filled_level": {"over_the_film's_valence_edge_eV": 0.16, "share_on_the_guest": 0.68}, "lowest_empty_level": {"over_the_film's_valence_edge_eV": 1.97, "share_on_the_guest": 0.77}, "film's_strain_energy_eV": 2.9, "atoms_within_3.6_Å_of_the_guest_xyz": "O -0.80 1.13 -1.22; O -0.35 -0.66 1.69; O 0.67 -1.72 -0.62; O 1.93 1.96 -0.45; Sr 2.24 -0.02 -1.78; Sr -2.61 0.17 1.31; Ti -0.81 -2.81 -0.09; O -2.34 -1.86 -0.15; O -2.05 2.64 0.85; Ti -2.05 2.61 -0.99; Ti 0.01 -0.08 3.46; O 1.84 -0.10 2.94; Ti -1.05 0.96 -3.20; Sr 2.28 -2.41 1.31"}, "hops": [{"top_eV": 1.45, "neighbours_at_the_top_Å": "O 1.86, O 1.94, O 2.08, Sr 3.33", "next_site_eV": 0.7, "neighbours_there_Å": "O 1.90, O 2.00, O 2.02, O 2.12, O 2.42", "guest_moves_Å": 2.7, "film's_largest_move_Å": 1.1, "lesser_sites_passed": 1}, {"top_eV": 1.05, "top_is": "a site with next to no barrier beside it", "neighbours_at_the_top_Å": "O 1.81, O 1.85, O 1.89, Sr 2.88", "next_site_eV": 0.71, "neighbours_there_Å": "O 1.86, O 1.98, O 1.99, O 2.04, Sr 2.91", "guest_moves_Å": 0.4, "film's_largest_move_Å": 1.2, "lesser_sites_passed": 1}, {"top_eV": 1.79, "neighbours_at_the_top_Å": "O 1.90, O 1.93, O 1.95, O 2.15, Ti 2.52", "next_site_eV": 1.49, "neighbours_there_Å": "O 1.96, O 1.97, O 1.97, O 2.00, O 2.38, Sr 2.88", "guest_moves_Å": 2.6, "film's_largest_move_Å": 2.0, "lesser_sites_passed": 3}, {"top_eV": 1.77, "neighbours_at_the_top_Å": "O 1.82, O 1.86, O 1.87, Sr 2.91", "next_site_eV": 1.51, "neighbours_there_Å": "O 1.83, O 1.94, O 1.98, O 2.17", "guest_moves_Å": 1.8, "film's_largest_move_Å": 1.4}, {"top_eV": 1.97, "neighbours_at_the_top_Å": "O 1.85, O 1.85, O 1.95, Sr 2.86", "next_site_eV": 0.71, "neighbours_there_Å": "O 1.88, O 1.91, O 1.93, O 2.00", "guest_moves_Å": 2.3, "film's_largest_move_Å": 1.0, "lesser_sites_passed": 1}, {"top_eV": 1.61, "neighbours_at_the_top_Å": "O 1.81, O 1.82, O 2.28, O 2.48", "next_site_eV": 0.37, "neighbours_there_Å": "O 2.00, O 2.02, O 2.06, O 2.13, O 2.16", "guest_moves_Å": 2.3, "film's_largest_move_Å": 0.7, "lesser_sites_passed": 1}], "film's_bonds_changed_at_the_end": {"broken": {"Ti–O": 1}, "made": {"Ti–O": 1}}, "lasting_change_in_the_film_eV": 0.0}}}, "run_times": ["further relaxations at one charge, in r²SCAN at the searches' cutoff, in our DFT code, 2 runs (106 atoms): 140 to 190 s each on one H100.", "a stretch of the search for hops, in r²SCAN at the searches' cutoff, in our DFT code, 3 runs (106 atoms): 1,282 to 2,973 s each on one H100.", "searches for saddles and their ends with a learned potential, and not DFT, 2 runs (106 atoms): 426 to 500 s each on one shared H100.", "saddles from proposed paths, in r²SCAN at the searches' cutoff, in our DFT code (106 atoms): 536 s on one H100.", "single points in r²SCAN, with the search for lower states, in our DFT code, 6 runs (105 to 106 atoms): 265 to 1,543 s each on 8 vCPUs (AMD EPYC 9755).", "single points in r²SCAN, then r²SCAN+rVV10, then PBEsol, with the search for lower states, in our DFT code, 6 runs (106 atoms): 360 to 710 s each on 8 vCPUs (AMD EPYC 9755).", "single points in HSE06, then DD-PBE0, with the search for lower states, in our DFT code, 6 runs (106 atoms): 38 to 58 s each on one H100.", "relaxations of the film with the guest taken out, in r²SCAN at the searches' cutoff, in our DFT code, 2 runs (105 atoms): 238 to 346 s each on 4 vCPUs (AMD EPYC 9755).", "bands that could complete a lower chain, in r²SCAN at the searches' cutoff, in our DFT code (106 atoms): 92 s on one H100."]}